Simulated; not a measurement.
{"material": "PbTiO₃/K₀.₅Ag₀.₅TaO₃ on PbTiO₃(001)", "family": "junctions of perovskite oxides", "design": {"substrate": "PbTiO3", "face": "001", "first": "PbTiO3", "second": "K0.5Ag0.5TaO3"}, "junction": "PbTiO₃/K₀.₅Ag₀.₅TaO₃ on PbTiO₃(001)", "structure": "perovskite", "substrate": "PbTiO₃", "face": "(001)", "method": {"program": "dft", "version": "0.2.0 for most permittivities and relaxations of superlattices", "settings": "PAW at 520 eV. Each layer is relaxed in r²SCAN as a strained bulk crystal. Its band edges are those of a dielectric-dependent hybrid, which is PBE0 with its share of exact exchange set once to the inverse of the layer's electronic permittivity in r²SCAN. r²SCAN adds the shifts from a finer k-mesh and from spin–orbit coupling. The potentials at the atoms of an r²SCAN superlattice line up the two layers, whose middles are held while the interfaces relax, and the barriers are the mean of its two interfaces'."}, "check_against_measurements": {"summary": "The barrier for holes was compared with five measured junctions (Schafranek et al., 2011; Treske et al., 2015; Baniecki et al., 2017; Kim et al., 2019; Hoffmann et al., 2026), which are too few for a verdict. Two of the five are photoemission values that their authors think 0.3 and 0.4 eV too small, and two more junctions were left out since laboratories disagree. Its mean error was 0.58 eV in a value, more than the measured values' mean size of 0.34 eV, and 0.43 eV in a change between two junctions, which beats predicting no change (0.73 eV) only through one of the five. Two barriers calculated as 1.1 eV were measured as 0.16 and 0.30 eV, and one calculated as −0.54 eV as 0.15 eV. HSE06, which hadn't been chosen beforehand, did better on the same five, with 0.37 eV in a value and 0.16 eV in a change. The barrier for electrons did worse than predicting no change, with a mean error of 1.2 eV on six junctions, whose values were derived from valence offsets and gaps, or from tunnelling fits that their authors call underestimates (Kim et al., 2017 and 2019; Cho et al., 2021). Alloys and the gaps are unchecked.", "properties": {"barrier for holes": {"bar": "missed, with too few cases, an error in a change of 0.43 eV, against a bar of 0.35 and 0.73 for predicting no change, and an error in a value of 0.58 eV, against a bar of 0.17", "least_change_taken_as_resolved": "0.75 eV"}}, "failed": {"barrier for electrons": "an error in a change of 0.83 eV, against a bar of 0.13 and 0.27 for predicting no change"}}, "warnings": "An alloy is one small ordered cell, the interfaces are undoped, and the atoms don't vibrate. Whether a layer could be grown, or would relax its strain, separate or take another structure, is untested. Each bulk layer keeps a centre of inversion, so a ferroelectric is calculated unpolarised. The superlattice's free planes can polarise. In five junctions with a titanate, barring their moves in the plane changed the r²SCAN line-up by up to 0.05 eV. Relaxed in the DFT code's r²SCAN, eleven alloys' lattice constants lay from 0.1% below to 0.8% above the interpolated ones, so an alloy's strains can be out by that much. Two B cations in equal amounts are in rock-salt order, whose gap may be far from a random alloy's. The layers share an AO plane at one interface and a BO₂ plane at the other, and the barriers are the mean of the two. Those planes leave no charge even where the cations' valences differ, so any electron gas is left out.", "definitions": "The barrier for electrons is the second layer's conduction edge less the first's, and that for holes is the first's valence edge less the second's. Of the four methods, the last is the result, and the only one that the check against measurements speaks of. The substrate only sets the lattice in the plane. Strain is positive under tension, against a lattice that in an alloy is interpolated linearly between calculated ones.", "barriers_from_the_first_layer_into_the_second_eV": {"r²SCAN": {"electrons": 0.24, "holes": 0.427}, "HSE06": {"electrons": 0.089, "holes": 0.784}, "dielectric-dependent hybrid": {"electrons": 0.321, "holes": 0.942}, "that hybrid with spin–orbit coupling": {"electrons": 0.223, "holes": 0.899}}, "calculated_alignment": "straddling (type I)", "layers": [{"material": "PbTiO₃", "is_an_ordered_model_of_an_alloy": false, "strains_along_the_cell_vectors_in_the_plane_percent": [0.0, 0.0], "principal_strains_in_the_plane_percent": [-0.0, -0.0], "strain_along_the_growth_percent": -0.04, "mean_bonds_A": {"Ti–O": 1.969}, "mean_B_O_B_angles_degrees": {"in the plane": 175.1, "across the plane": 173.2}, "electronic_permittivity_r2scan": 7.59, "share_of_exact_exchange": 0.132, "orbitals_of_the_edges_r2scan": {"valence": {"O 2p": 0.735, "Pb 6s": 0.264}, "conduction": {"Ti 3d": 0.999}}, "gap_eV": {"r²SCAN": 1.869, "HSE06": 2.681, "dielectric-dependent hybrid": 2.5, "that hybrid with spin–orbit coupling": 2.467}, "structure_before_relaxing_A": {"symbols": ["O", "O", "O", "O", "O", "O", "O", "O", "O", "O", "O", "O", "Ti", "Ti", "Ti", "Ti", "Pb", "Pb", "Pb", "Pb"], "cell": [[5.564, 0.0, 0.0], [0.0, 5.564, 0.0], [0.0, 0.0, 7.869]], "positions": [[1.2519, 1.5301, -0.196717], [4.0339, 1.2519, 0.196717], [1.5301, 4.3121, -0.196717], [4.3121, 4.0339, 0.196717], [0.278211, 0.0, 1.96725], [2.503789, 2.782, 1.96725], [1.2519, 1.5301, 4.131217], [4.0339, 1.2519, 3.737783], [1.5301, 4.3121, 4.131217], [4.3121, 4.0339, 3.737783], [-0.278211, 0.0, 5.90175], [3.060211, 2.782, 5.90175], [0.0, 0.0, 0.0], [2.782, 2.782, 0.0], [0.0, 0.0, 3.9345], [2.782, 2.782, 3.9345], [2.782, 0.0, 1.96725], [0.0, 2.782, 1.96725], [2.782, 0.0, 5.90175], [0.0, 2.782, 5.90175]]}, "structure_after_relaxing_A": {"symbols": ["O", "O", "O", "O", "O", "O", "O", "O", "O", "O", "O", "O", "Ti", "Ti", "Ti", "Ti", "Pb", "Pb", "Pb", "Pb"], "cell": [[5.564, 0.0, 0.0], [0.0, 5.564, 0.0], [0.0, 0.0, 7.865504]], "positions": [[1.386644, 1.395378, 7.780727], [4.168644, 1.386622, 0.084777], [1.395356, 4.177378, 7.780727], [4.177356, 4.168622, 0.084777], [0.11745, 0.000307, 1.966376], [2.66455, 2.782307, 1.966376], [1.386644, 1.395378, 4.017528], [4.168644, 1.386622, 3.847975], [1.395356, 4.177378, 4.017528], [4.177356, 4.168622, 3.847975], [5.44655, -0.000307, 5.899128], [2.89945, 2.781693, 5.899128], [-0.0, 0.0, 0.0], [2.782, 2.782, 0.0], [-0.0, 0.0, 3.932752], [2.782, 2.782, 3.932752], [2.786169, -0.000458, 1.966376], [-0.004169, 2.781542, 1.966376], [2.777831, 0.000458, 5.899128], [0.004169, 2.782458, 5.899128]]}}, {"material": "K₀.₅Ag₀.₅TaO₃", "is_an_ordered_model_of_an_alloy": true, "strains_along_the_cell_vectors_in_the_plane_percent": [-0.61, -0.61], "principal_strains_in_the_plane_percent": [-0.61, -0.61], "strain_along_the_growth_percent": 0.66, "mean_bonds_A": {"Ta–O": 1.98}, "mean_B_O_B_angles_degrees": {"in the plane": 172.0, "across the plane": 172.8}, "electronic_permittivity_r2scan": 5.32, "share_of_exact_exchange": 0.188, "orbitals_of_the_edges_r2scan": {"valence": {"O 2p": 0.49, "Ag 4d": 0.509}, "conduction": {"Ta 5d": 1.0}}, "gap_eV": {"r²SCAN": 2.536, "HSE06": 3.554, "dielectric-dependent hybrid": 3.764, "that hybrid with spin–orbit coupling": 3.589}, "structure_before_relaxing_A": {"symbols": ["O", "O", "O", "O", "O", "O", "O", "O", "O", "O", "O", "O", "Ta", "Ta", "Ta", "Ta", "K", "Ag", "K", "Ag"], "cell": [[5.564, 0.0, 0.0], [0.0, 5.564, 0.0], [0.0, 0.0, 7.945992]], "positions": [[1.2519, 1.5301, -0.198644], [4.0339, 1.2519, 0.198644], [1.5301, 4.3121, -0.198644], [4.3121, 4.0339, 0.198644], [0.278208, 0.0, 1.986498], [2.503792, 2.782, 1.986498], [1.2519, 1.5301, 4.17164], [4.0339, 1.2519, 3.774352], [1.5301, 4.3121, 4.17164], [4.3121, 4.0339, 3.774352], [-0.278208, 0.0, 5.959494], [3.060208, 2.782, 5.959494], [0.0, 0.0, 0.0], [2.782, 2.782, 0.0], [0.0, 0.0, 3.972996], [2.782, 2.782, 3.972996], [2.782, 0.0, 1.986498], [0.0, 2.782, 1.986498], [2.782, 0.0, 5.959494], [0.0, 2.782, 5.959494]]}, "structure_after_relaxing_A": {"symbols": ["O", "O", "O", "O", "O", "O", "O", "O", "O", "O", "O", "O", "Ta", "Ta", "Ta", "Ta", "K", "Ag", "K", "Ag"], "cell": [[5.564, 0.0, 0.0], [0.0, 5.564, 0.0], [0.0, 0.0, 7.968909]], "positions": [[1.317684, 1.464305, 7.840143], [4.096263, 1.314247, 0.001943], [1.467737, 4.249753, 7.966966], [4.246316, 4.099695, 0.128766], [0.069869, 0.103985, 1.992227], [2.674912, 2.714406, 1.992227], [1.317684, 1.464305, 4.113221], [4.096263, 1.314247, 3.982512], [1.467737, 4.249753, 3.986398], [4.246316, 4.099695, 3.855688], [5.494131, -0.103985, 5.976682], [2.889088, 2.849594, 5.976682], [0.0, -0.0, 0.0], [2.782, 2.782, 0.0], [0.0, -0.0, 3.984455], [2.782, 2.782, 3.984455], [2.791154, -0.009803, 1.992227], [0.006168, 2.775296, 1.992227], [2.772846, 0.009803, 5.976682], [-0.006168, 2.788704, 5.976682]]}}], "superlattice": {"thicknesses_A": {"K₀.₅Ag₀.₅TaO₃": 21.9, "PbTiO₃": 25.6}, "atoms_held": [1, 3, 6, 8, 11, 14, 17, 20, 23, 26, 29, 31, 34, 36, 39, 42, 45, 48, 51, 53, 56, 59, 63, 66, 70, 73, 76, 79, 82, 85, 89, 92, 95, 98, 102, 105, 108, 111, 115, 118], "structure_before_relaxing_A": {"symbols": ["O", "O", "O", "O", "O", "O", "O", "O", "O", "O", "O", "O", "O", "O", "O", "O", "O", "O", "O", "O", "O", "O", "O", "O", "O", "O", "O", "O", "O", "O", "O", "O", "O", "Ta", "Ta", "Ta", "Ta", "Ta", "Ta", "Ta", "Ta", "Ta", "Ta", "Ta", "K", "K", "K", "Ag", "Ag", "Ag", "K", "K", "Ag", "Ag", "Ag", "O", "O", "O", "O", "O", "O", "O", "O", "O", "O", "O", "O", "O", "O", "O", "O", "O", "O", "O", "O", "O", "O", "O", "O", "O", "O", "O", "O", "O", "O", "O", "O", "O", "O", "O", "O", "O", "O", "O", "Ti", "Ti", "Ti", "Ti", "Ti", "Ti", "Ti", "Ti", "Ti", "Ti", "Ti", "Ti", "Ti", "Pb", "Pb", "Pb", "Pb", "Pb", "Pb", "Pb", "Pb", "Pb", "Pb", "Pb", "Pb", "Pb"], "cell": [[5.564, 0.0, 0.0], [0.0, 5.564, 0.0], [0.0, 0.0, 47.477388]], "positions": [[1.317684, 1.464305, 47.348622], [1.317684, 1.464305, 7.840143], [1.317684, 1.464305, 15.809052], [4.096263, 1.314247, 7.970852], [4.096263, 1.314247, 15.939761], [1.467737, 4.249753, 47.475445], [1.467737, 4.249753, 7.966966], [1.467737, 4.249753, 15.935875], [4.246316, 4.099695, 8.097675], [4.246316, 4.099695, 16.066584], [0.069869, 0.103985, 1.992227], [0.069869, 0.103985, 9.961136], [0.069869, 0.103985, 17.930045], [2.674912, 2.714406, 1.992227], [2.674912, 2.714406, 9.961136], [2.674912, 2.714406, 17.930045], [1.317684, 1.464305, 4.113221], [1.317684, 1.464305, 12.08213], [1.317684, 1.464305, 20.051039], [4.096263, 1.314247, 3.982512], [4.096263, 1.314247, 11.951421], [4.096263, 1.314247, 19.92033], [1.467737, 4.249753, 3.986398], [1.467737, 4.249753, 11.955307], [1.467737, 4.249753, 19.924216], [4.246316, 4.099695, 3.855688], [4.246316, 4.099695, 11.824597], [4.246316, 4.099695, 19.793506], [5.494131, 5.460015, 5.976682], [5.494131, 5.460015, 13.945591], [2.889088, 2.849594, 5.976682], [2.889088, 2.849594, 13.945591], [2.889088, 2.849594, 21.9145], [0.0, 0.0, -0.0], [0.0, 0.0, 7.968909], [0.0, 0.0, 15.937818], [2.782, 2.782, 7.968909], [2.782, 2.782, 15.937818], [0.0, 0.0, 3.984455], [0.0, 0.0, 11.953364], [0.0, 0.0, 19.922273], [2.782, 2.782, 3.984455], [2.782, 2.782, 11.953364], [2.782, 2.782, 19.922273], [2.791154, 5.554197, 1.992227], [2.791154, 5.554197, 9.961136], [2.791154, 5.554197, 17.930045], [0.006168, 2.775296, 1.992227], [0.006168, 2.775296, 9.961136], [0.006168, 2.775296, 17.930045], [2.772846, 0.009803, 5.976682], [2.772846, 0.009803, 13.945591], [5.557832, 2.788704, 5.976682], [5.557832, 2.788704, 13.945591], [5.557832, 2.788704, 21.9145], [1.386644, 1.395378, 23.796099], [1.386644, 1.395378, 31.661603], [1.386644, 1.395378, 39.527107], [4.168644, 1.386622, 23.965653], [4.168644, 1.386622, 31.831157], [4.168644, 1.386622, 39.696661], [4.168644, 1.386622, 0.084777], [1.395356, 4.177378, 23.796099], [1.395356, 4.177378, 31.661603], [1.395356, 4.177378, 39.527107], [4.177356, 4.168622, 23.965653], [4.177356, 4.168622, 31.831157], [4.177356, 4.168622, 39.696661], [4.177356, 4.168622, 0.084777], [0.11745, 0.000307, 25.847252], [0.11745, 0.000307, 33.712756], [0.11745, 0.000307, 41.57826], [2.66455, 2.782307, 25.847252], [2.66455, 2.782307, 33.712756], [2.66455, 2.782307, 41.57826], [1.386644, 1.395378, 27.898404], [1.386644, 1.395378, 35.763908], [1.386644, 1.395378, 43.629412], [4.168644, 1.386622, 27.728851], [4.168644, 1.386622, 35.594355], [4.168644, 1.386622, 43.459859], [1.395356, 4.177378, 27.898404], [1.395356, 4.177378, 35.763908], [1.395356, 4.177378, 43.629412], [4.177356, 4.168622, 27.728851], [4.177356, 4.168622, 35.594355], [4.177356, 4.168622, 43.459859], [5.44655, 5.563693, 21.9145], [5.44655, 5.563693, 29.780004], [5.44655, 5.563693, 37.645508], [5.44655, 5.563693, 45.511012], [2.89945, 2.781693, 29.780004], [2.89945, 2.781693, 37.645508], [2.89945, 2.781693, 45.511012], [0.0, 0.0, 23.880876], [0.0, 0.0, 31.74638], [0.0, 0.0, 39.611884], [2.782, 2.782, 23.880876], [2.782, 2.782, 31.74638], [2.782, 2.782, 39.611884], [2.782, 2.782, 0.0], [0.0, 0.0, 27.813628], [0.0, 0.0, 35.679132], [0.0, 0.0, 43.544636], [2.782, 2.782, 27.813628], [2.782, 2.782, 35.679132], [2.782, 2.782, 43.544636], [2.786169, 5.563542, 25.847252], [2.786169, 5.563542, 33.712756], [2.786169, 5.563542, 41.57826], [5.559831, 2.781542, 25.847252], [5.559831, 2.781542, 33.712756], [5.559831, 2.781542, 41.57826], [2.777831, 0.000458, 21.9145], [2.777831, 0.000458, 29.780004], [2.777831, 0.000458, 37.645508], [2.777831, 0.000458, 45.511012], [0.004169, 2.782458, 29.780004], [0.004169, 2.782458, 37.645508], [0.004169, 2.782458, 45.511012]]}, "structure_after_relaxing_A": {"symbols": ["O", "O", "O", "O", "O", "O", "O", "O", "O", "O", "O", "O", "O", "O", "O", "O", "O", "O", "O", "O", "O", "O", "O", "O", "O", "O", "O", "O", "O", "O", "O", "O", "O", "Ta", "Ta", "Ta", "Ta", "Ta", "Ta", "Ta", "Ta", "Ta", "Ta", "Ta", "K", "K", "K", "Ag", "Ag", "Ag", "K", "K", "Ag", "Ag", "Ag", "O", "O", "O", "O", "O", "O", "O", "O", "O", "O", "O", "O", "O", "O", "O", "O", "O", "O", "O", "O", "O", "O", "O", "O", "O", "O", "O", "O", "O", "O", "O", "O", "O", "O", "O", "O", "O", "O", "O", "Ti", "Ti", "Ti", "Ti", "Ti", "Ti", "Ti", "Ti", "Ti", "Ti", "Ti", "Ti", "Ti", "Pb", "Pb", "Pb", "Pb", "Pb", "Pb", "Pb", "Pb", "Pb", "Pb", "Pb", "Pb", "Pb"], "cell": [[5.564, 0.0, 0.0], [0.0, 5.564, 0.0], [0.0, 0.0, 47.477388]], "positions": [[1.420766, 1.419148, 47.410906], [1.317684, 1.464305, 7.840143], [1.318671, 1.466712, 15.792929], [4.096263, 1.314247, 7.970852], [4.097518, 1.319331, 15.938759], [1.456435, 4.219518, 47.427708], [1.467737, 4.249753, 7.966966], [1.465161, 4.250462, 15.930632], [4.246316, 4.099695, 8.097675], [4.243911, 4.105239, 16.069507], [0.068391, 0.081227, 2.017374], [0.069869, 0.103985, 9.961136], [0.08524, 0.130257, 17.923379], [2.693693, 2.738892, 2.00338], [2.674912, 2.714406, 9.961136], [2.652021, 2.715985, 17.925], [1.311453, 1.468588, 4.113508], [1.317684, 1.464305, 12.08213], [1.260986, 1.534474, 20.057562], [4.093349, 1.307845, 3.982], [4.096263, 1.314247, 11.951421], [4.037252, 1.254955, 19.919168], [1.472219, 4.255814, 3.99984], [1.467737, 4.249753, 11.955307], [1.561016, 4.341969, 19.946844], [4.253869, 4.095882, 3.88003], [4.246316, 4.099695, 11.824597], [4.318197, 4.041422, 19.737115], [5.493466, 5.463448, 5.985834], [5.494131, 5.460015, 13.945591], [2.889187, 2.84526, 5.981341], [2.889088, 2.849594, 13.945591], [2.918993, 2.923233, 21.883947], [5.525179, 5.518112, 0.075968], [0.0, 0.0, 7.968909], [0.006214, -0.000151, 15.935117], [2.782, 2.782, 7.968909], [2.785276, 2.780127, 15.934251], [5.560719, 5.560725, 4.017444], [0.0, 0.0, 11.953364], [0.001887, 5.526059, 19.914579], [2.778874, 2.782887, 3.97957], [2.782, 2.782, 11.953364], [2.780318, 2.739839, 19.917525], [2.782756, 5.546556, 1.981857], [2.791154, 5.554197, 9.961136], [2.80056, 5.542374, 17.908148], [5.539237, 2.763927, 1.959314], [0.006168, 2.775296, 9.961136], [0.009457, 2.759667, 17.917813], [2.772652, 0.010181, 5.982106], [2.772846, 0.009803, 13.945591], [5.553631, 2.783117, 5.977452], [5.557832, 2.788704, 13.945591], [5.537717, 2.715819, 22.031225], [1.35076, 1.485167, 23.760249], [1.386644, 1.395378, 31.661603], [1.415644, 1.43438, 39.526602], [4.139226, 1.409362, 23.913047], [4.168644, 1.386622, 31.831157], [4.223504, 1.444226, 39.666679], [4.202653, 1.426825, 47.471115], [1.447001, 4.286553, 23.851208], [1.395356, 4.177378, 31.661603], [1.447458, 4.239725, 39.555721], [4.165098, 4.231976, 23.971948], [4.177356, 4.168622, 31.831157], [4.208508, 4.207392, 39.65384], [4.209455, 4.157798, 0.073426], [0.091909, 0.11413, 25.837303], [0.11745, 0.000307, 33.712756], [0.11661, 0.080309, 41.578035], [2.692076, 2.850253, 25.83384], [2.66455, 2.782307, 33.712756], [2.797742, 2.856035, 41.573892], [1.374703, 1.463076, 27.887018], [1.386644, 1.395378, 35.763908], [1.425235, 1.429436, 43.591886], [4.196099, 1.465142, 27.756056], [4.168644, 1.386622, 35.594355], [4.245942, 1.465266, 43.519739], [1.410071, 4.24638, 27.867674], [1.395356, 4.177378, 35.763908], [1.462568, 4.252304, 43.567674], [4.157021, 4.241928, 27.740907], [4.177356, 4.168622, 35.594355], [4.213409, 4.221305, 43.501913], [5.469123, 5.476394, 21.88339], [5.463539, 0.06381, 29.776067], [5.44655, 5.563693, 37.645508], [0.011547, 0.040936, 45.516838], [2.884977, 2.85484, 29.7765], [2.89945, 2.781693, 37.645508], [2.89768, 2.876401, 45.503658], [5.549751, 5.441411, 23.865756], [0.0, 0.0, 31.74638], [5.505033, 5.496639, 39.596804], [2.77165, 2.653454, 23.869042], [2.782, 2.782, 31.74638], [2.733361, 2.710329, 39.610599], [2.71104, 2.717209, 0.099156], [5.554118, 5.443686, 27.809955], [0.0, 0.0, 35.679132], [5.501379, 5.486249, 43.521945], [2.781229, 2.655543, 27.81258], [2.782, 2.782, 35.679132], [2.706214, 2.694594, 43.577521], [2.757739, 5.329657, 25.856346], [2.786169, 5.563542, 33.712756], [2.640114, 5.373602, 41.571845], [5.558647, 2.550169, 25.812679], [5.559831, 2.781542, 33.712756], [5.399288, 2.61351, 41.574523], [2.773376, 5.434743, 22.073708], [2.771211, 5.399431, 29.785997], [2.777831, 0.000458, 37.645508], [2.654201, 5.385351, 45.485462], [5.560887, 2.618361, 29.776735], [0.004169, 2.782458, 37.645508], [5.390353, 2.643322, 45.503769]]}}, "run_times": ["r²SCAN relaxation of a strained layer in the DFT code, 4 runs (20 atoms): 33 to 84 s each on 16 vCPUs (AMD EPYC, Intel Xeon).", "r²SCAN bands and permittivity of a strained layer in the DFT code, 2 runs (20 atoms): 102 to 111 s each on 16 vCPUs (Intel Xeon).", "r²SCAN, HSE06, dielectric-dependent hybrid and spin–orbit levels of a strained layer in the DFT code, 2 runs (20 atoms): 115 to 184 s each on 16 vCPUs (AMD EPYC, Intel Xeon).", "r²SCAN relaxation of the superlattice (120 atoms): 637 s on 16 vCPUs (Intel Xeon).", "r²SCAN relaxation of the superlattice (120 atoms): 261 s on 16 vCPUs (Intel Xeon)."]}